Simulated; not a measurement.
{"formula": "CaSn2F11", "space_group": "Ibam", "property": "magnetic ground state among collinear orders", "method": {"name": "r²SCAN", "program": "dft", "known_error": "On insulators without a U in our tests, it told rightly whether a magnet has a net moment or is an antiferromagnet in 124 of 135, missed measured ordered moments by 0.4 μB on average, and gave an order to 9 of 22 that really have none. Its competing phases and elements may have used any of our builds. Put on one zero, their energies agreed within 0.13 meV per atom in nine of ten, but about one magnetic run in fifty ended in another state."}, "notes": ["The moments are spins alone, and a site's is that within a sphere whose radius is about 0.4 of its atom's shortest bond.", "A label such as F1 counts that element's sites, in the structure's order.", "The values with spin–orbit coupling rest on a further run, with no atom moved and the spins started along c. All the others leave it out.", "Where the moments lie on non-metals, the gap in r²SCAN can be far narrower than a hybrid functional's."], "caution": "Some of these results are doubtful; see the notes after them.", "values": {"magnetic_order": "ferromagnetic", "kind_of_order_is_decided_in_this_method": false, "net_moment_μB_per_formula_unit": 1.0, "magnetisation_T": 0.051, "site_moments_μB": {"F1": 0.82, "F2": 0.08}, "with_spin_orbit": {"sizes_of_spin_moments_μB": {"F": {"from": 0.0, "to": 0.82}}, "net_spin_moment_μB_per_formula_unit": 1.0}, "without_it_on_the_same_k_points": {"sizes_of_spin_moments_μB": {"F": {"from": 0.0, "to": 0.82}}, "net_spin_moment_μB_per_formula_unit": 1.0}}, "structure": {"cell": {"a": 7.785, "b": 10.819, "c": 10.763}, "sites": [["Ca", "4a", 0, 0, 0.25], ["Sn", "8j", 0.2446, 0.2522, 0], ["F", "4d", 0.5, 0, 0], ["F", "8j", 0.0063, 0.6929, 0], ["F", "16k", 0.1773, 0.1326, 0.1257], ["F", "16k", 0.187, 0.1289, 0.3742]], "relaxed_in": "r²SCAN", "starting_structure": "a calculated one from the Alexandria database"}, "ground_state": {"method": "r²SCAN", "program": "dft", "energy_above_hull_meV_per_atom": 64}, "notes_on_the_results": {"notes": ["The lowest orders that were compared lie within 1 meV per magnetic atom of each other, so in this method the crystal would order only below about 10 K, if at all, unless other pairs of spins couple more strongly.", "The crystal's relaxation moved far from the starting structure.", "The crystal's structure is within 0.1 Å of space group Cmmm.", "The magnetic order is undecided, since the lowest states are too close to rank with confidence. One of them has opposed spins and no net moment, and the values are for another.", "This is the lowest state found from 13 collinear starts. With the two compared states relaxed and with the full k-points, the best other state, in which the share of F1–F1 pairs that are opposed is all at 5.38 Å and none at 6.66 Å, lies within 0.1 meV per magnetic atom of it. The atoms that count as magnetic here are 1/11 of the F."]}}